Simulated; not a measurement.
{"formula": "Y3Fe2Ge4", "space_group": "C2/m", "property": "plasma frequency and Fermi velocity", "method": {"name": "r²SCAN", "program": "The DFT code and BoltzTraP2 26.3.1", "known_error": "In our tests on 28 metals, its plasma frequencies missed the measured ones by 13% in the median and were mostly too high, most of all in the magnets Fe and FeSn, at 1.7 and 2.6 times the measured."}, "notes": ["BoltzTraP2 interpolated the bands from 2528 irreducible k-points. The sums over the Fermi surface are at 300 K, without spin–orbit coupling. The plasma frequency is Drude's, unscreened. All electrons are taken to have one mean free path λ, which isn't calculated. Correlations that make electrons heavier are left out.", "These are the figures of the magnetic order that is given, and can change much with that order.", "The remaining notes are on the crystal's structure and ground state.", "r²SCAN puts the magnetic metals Cr, Fe and Co too low in energy beside many of their compounds, so one that has been made can seem unstable, most of all where that element is among its competing phases.", "A non-collinear magnetic order, of which none was calculated, may be lower.", "r²SCAN can give a metal moments that are too large, or that the real one lacks, and can choose the wrong order."], "caution": "The crystal's structure or ground state is in some doubt; see the notes after the results.", "values": {"plasma_frequency_eV": 1.6, "rms_fermi_velocity_1e5_m_per_s": 2.03, "resistivity_times_mean_free_path_1e-16_ohm_m2": 43.1, "lowest_plasma_frequency_eV": 1.27, "highest_plasma_frequency_eV": 1.88, "resistivity_times_mean_free_path_along_best_axis_1e-16_ohm_m2": 32.6, "resistivity_times_mean_free_path_along_worst_axis_1e-16_ohm_m2": 60.4}, "structure": {"cell": {"a": 10.763, "b": 4.196, "c": 8.161, "beta": 108.6}, "sites": [["Y", "2a", 0, 0, 0], ["Y", "4i", 0.3744, 0, 0.3062], ["Fe", "4i", 0.3155, 0, 0.6439], ["Ge", "4i", 0.097, 0, 0.4036], ["Ge", "4i", 0.2907, 0, 0.9239]], "relaxed_in": "r²SCAN", "starting_structure": "a calculated one from the Alexandria database"}, "ground_state": {"method": "r²SCAN", "program": "dft", "energy_above_hull_meV_per_atom": 40, "magnetic_order": "antiferromagnetic"}, "notes_on_the_results": {"notes": ["The plasma frequency is 1.88 eV at 4° from [10−1], 1.58 along b and 1.27 at 21° from [101], with a root mean square of 1.60. On their own k-mesh, these sums have 0.46 states per eV and atom at the Fermi level.", "The resistivity times λ is 32.6 × 10⁻¹⁶ Ω m² at 6° from [10−1], 44.6 along b and 60.4 at 22° from [101], with a harmonic mean of 43.1.", "The remaining notes are on the crystal's structure and ground state.", "In its magnetic order, a distortion strains the crystal by up to 0.2% and shifts atoms by up to 0.03 Å, which is averaged out in the structure that is given."]}, "run_times": {"this_property": ["r²SCAN single point with band energies, 12 runs (18 atoms, 270 k-points, spin-polarised): from 1.8 min (bands at 122 k-points) to 3.1 min (bands at 506 k-points) on 16 vCPUs (AMD EPYC), summing to 30 min.", "BoltzTraP2, band interpolation and Boltzmann transport, 4 runs (18 atoms): from 5 s (14 bands, 122 irreducible k-points) to 48 s (16 bands, 2,528 irreducible k-points) on 4 vCPUs (AMD EPYC), summing to 69 s.", "Together these used 7.9 vCPU-hours."]}}